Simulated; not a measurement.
{"formula": "CsSmSiS4", "space_group": "P2_12_12_1", "property": "point defect", "of": {"defect": "F on S's site", "site": ["S", "4a", 0.0517, 0.5147, 0.0933]}, "method": {"name": "HSE06 supercell at one k-point, with the atoms held where r²SCAN+rVV10 left them after a search in PBEsol, and corrected for its size", "program": "VASP 6.6.1, with our DFT code for the band gap and the permittivities, and pydefect 0.10.1 for the correction"}, "notes": ["Charges from +1 to −1 were calculated, in a supercell of 112 atoms whose images lie 13.4 Å apart. There, at one mean-value k-point, away from Γ, VASP relaxed 13 defect structures with PBEsol, and then, with r²SCAN+rVV10, the best at each charge that the defect held. A relaxation stops, often at its first step in the second functional, once it is predicted to gain under 4 meV more in the first or 8 meV in the second, and that gain is counted. One that runs out of steps may have up to 50 meV left. The size correction (after Kumagai and Oba) uses a static permittivity of 6.3 to 11.0 by axis. Of three sites it is on the one that is lowest at a charge of +1, by 0.01 and 0.16 eV in PBEsol. Its other charges were started only there, and on another site its levels may differ. Of the four sites that S has, only three were calculated.", "Only the nearest neighbours are listed, so longer bonds may be left out.", "The remaining notes are on the crystal's structure and ground state.", "Sm is calculated as trivalent, with its 4f electrons held in the core, so their moment and levels are left out. Its PAW file is pslibrary's, regenerated with an added f projector that was set by agreement with VASP.", "Sm's empty 4f level may really lie below the conduction band, and narrow the gap.", "The gap in r²SCAN+rVV10 is usually too narrow, unless a real 4f level lies inside it."], "caution": "Some of these results are doubtful; see the notes after them.", "values": {"host_band_gap_eV": 3.82, "stable_charges": [1, -1], "transition_levels": [{"charges": "+1/-1", "above_valence_band_eV": 2.89, "below_conduction_band_eV": 0.93}]}, "structure": {"cell": {"a": 6.378, "b": 6.708, "c": 17.629}, "sites": [["Cs", "4a", -0.0032, 0.0098, 0.0325], ["Sm", "4a", 0.2069, 0.5164, 0.728], ["Si", "4a", 0.2109, 0.0182, 0.3353], ["S", "4a", 0.0517, 0.5147, 0.0933], ["S", "4a", 0.0698, 0.7489, 0.8564], ["S", "4a", 0.1061, 0.246, 0.8482], ["S", "4a", 0.1181, 0.0651, 0.221]], "relaxed_in": "r²SCAN+rVV10", "starting_structure": "a measured one from the Crystallography Open Database"}, "ground_state": {"method": "r²SCAN+rVV10", "program": "our DFT code", "energy_above_hull_meV_per_atom": 0, "magnetic_order_without_4f_moments": "none"}, "notes_on_the_results": {"notes": ["VASP then ran HSE06 on four of the defect's structures and on the perfect cell, with the atoms held. Those are the states that were stable in r²SCAN or might become so, and the hybrid hasn't tested any other charge. The valence-band top is the perfect cell's highest level, moved by r²SCAN's step from its k-point to the true top, and the gap of 3.8 eV is HSE06's by our DFT code. The 4f electrons of Sm are held in the core, so any band edge, level or trapping that they would bring is left out.", "As the Fermi level rises through the gap, the defect's charge goes from +1 to −1. (+1/−1) lies 2.89 eV above the valence-band top and 0.93 eV below the conduction-band bottom. It takes more than one electron at once (negative U), and there the charge 0 lies 0.41 eV higher.", "Counting from the valence-band top, the study from r²SCAN+rVV10's energies, in the same gap, has (+1/−1) at 2.84 eV.", "At a charge of +1, it has 1 Si at 1.69 Å and 1 Sm at 2.63 Å, where S had 1 Si at 2.10 Å and 1 Sm at 2.84 Å, and lies 0.6 Å off the site. At a charge of −1, it has 1 Sm at 2.17 Å, 2 Cs at 2.93 to 3.08 Å and 1 Si at 2.97 Å, where S had 1 Si at 2.10 Å and 1 Sm at 2.84 Å, and lies 1.2 Å off the site.", "HSE06 often makes so wide a gap too narrow, by a few tenths of an eV or, in the widest, by over 2 eV, so levels may lie further from one edge or both than is given, and one just inside the true gap may be missed."], "on_the_method": {"known_error": "Twenty donors' levels were 0.13 eV from measured ones on average, but the eight deeper than 0.1 eV were 0.3 off and the worst 1.2."}}, "run_times": {"this_property": ["Our DFT code, r²SCAN single point, 2 runs (28 atoms): 24 s (12 k-points) and 89 s (60 k-points) on 4 vCPUs (Intel Xeon).", "Our DFT code, r²SCAN single point with band energies, 3 runs (28 atoms): from 26 s (12 k-points, bands at 13 k-points) to 70 s (36 k-points, bands at 4 k-points) on 4 vCPUs, summing to 2.3 min.", "Our DFT code, HSE06 single point with band energies (28 atoms, 8 k-points, bands at 2 k-points): 3.4 min on 32 vCPUs (Intel Xeon).", "Our DFT code, r²SCAN DFPT Γ-point phonons, permittivity and Born charges with their ground state (28 atoms, 12 k-points, 72-point k-mesh for the field's response in a reduced basis): 9.1 min on 16 vCPUs (AMD EPYC).", "pydefect, finite-size charge corrections, 17 runs: 2 to 3 s each on 4 vCPUs, summing to 44 s.", "Its runs, timed or not, include those on the perfect crystal, and the semilocal search for the defect's structures."]}}